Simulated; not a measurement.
{"step": "AlH(N(CH3)2)* → Al(N(CH3)2)* + H*", "face": "Al₃Ta(110)", "about": "Part of a network of reactions for the thermal atomic layer deposition of Al3Ta on itself. The slab was cut from the crystal at rev-vdW-DF2's lattice (a = 3.846, c = 8.550 Å), and is 8.1 Å thick, with its lowest 57% of atoms held and Al outermost. In rev-vdW-DF2 it had the lowest surface energy of 23 endings of 9 low-index faces that aren't polar, each in its smallest cell, at chemical potentials midway between those of the film's equilibria with its two neighbouring solids. In rev-vdW-DF2's tests of this slab with Cl, CO and an adatom, a finer k-mesh than the energies' moved an energy of adsorption by up to 0.01 eV (0.7%), a wider cell (where the site was the same) by 0.01 eV (0.6%), and more held layers by 0.04 eV (2.3%), where the percentages are of those energies' mean size.", "method": "Plane-wave PAW DFT in our DFT code. rev-vdW-DF2 made the structures and vibrations, from starts that learned potentials proposed, and r²SCAN+rVV10, optB88-vdW and RPBE are single points on those structures. optB88-vdW is close kin to rev-vdW-DF2, so their agreement shows little, and RPBE has no dispersion, so it binds large fragments too weakly. A star marks what is adsorbed. Each fragment is alone in its cell on a clean face, where a film that grows is crowded and rough. Energies are electronic, with no zero-point energy unless they say so. The slab is Al66Ta18, with its lowest 48 atoms held, in a cell of 1.40 nm² by 25 Å, with a dipole correction. Its k-mesh is 2×2 shifted for structures and 3×3 for energies, which are extrapolated from a Gaussian smearing of 0.2 eV. Each energy had a search for lower electronic states. rev-vdW-DF2's also tested for a magnet, and the other methods have spin only where it found one. Wavenumbers are with the slab held still, so by the reduced mass the stretch of a bond to one of its atoms is too low, by up to about half where that atom is much the lighter. Reactants and products are each at their lowest found, and apart, from runs that aren't among those timed here. Atoms count as bonded within 1.22 times the sum of their covalent radii plus 0.1 Å, and hollows of different stacking aren't told apart.", "search": "The learned potential PET-MAD began 18 scans and 40 guesses with the bonds half made, and refined the lowest, which it also tried at 24 other places. Another learned potential climbed from 32 copies of the lowest tops. DFT tried 3 of the lowest paths, and a lower one may exist. Moves between sites and conformers are taken to be faster than the step. One calculator jumped between all these structures, which is the likely cause of any warning on its trajectory's energy.", "known_errors": ["Against 15 barriers of small molecules on Ru, Rh, Ir and NiAl, derived from measurements (three are those of functionals that match molecular beams, one of them RPBE), the mean absolute error was 0.41 eV (46% of the mean size) in rev-vdW-DF2, 0.50 (55%) in r²SCAN+rVV10, 0.35 (39%) in optB88-vdW and 0.16 (18%) in RPBE. On average rev-vdW-DF2 put the 7 from the gas 0.56 eV (77%) too low, the 5 splittings on the surface 0.29 eV (31%) too low and the 3 recombinations 0.28 eV (22%) too high. In rev-vdW-DF2, 29 differences between them of over 0.2 eV (0.87 on average) were 58% off, and 86% had the right sign. So rev-vdW-DF2 missed our pass mark (0.2 eV and 25%, with differences under 50% off and 85% right in sign). RPBE met it. Trends between faces are barely tested. No measured case had a halogen, a precursor or a large ligand, or was on Mo or a silicide.", "In all 26 whole reactions that were checked against tabulated enthalpies (of metal halides, carbonyls and RuO₄), all four methods put the way from the gaseous precursor to the film too far uphill, by a mean 1.6 to 1.9 eV a molecule (47% to 57% of the mean size). Their spread doesn't show this error, and how it's shared among the steps is unknown.", "A random 162 steps were searched again on PET-MAD alone, about three times as hard and from another seed. In rev-vdW-DF2 its top was over 0.1 eV lower (about 14% of a typical barrier) in 24, and that much higher in 11. Only 10 of the lower ones were converged saddles that lead to the products, and those were at most 0.5 eV lower.", "As a test of the program alone, VASP made r²SCAN+rVV10 single points on the same structures for 1099 steps of smaller fragments without spin. Its barriers differed from our DFT code's by a mean 0.004 eV (0.6% of their mean size), and by at most 0.03."], "outcome": "The top is a saddle that was converged on DFT's forces, with a negative curvature along its mode. DFT relaxations from its two sides gave the structures before and after it. Those could stop at 0.05 eV/Å, so either may be a shelf and no true minimum.", "top_above_the_reactants_eV": {"rev-vdW-DF2": 0.74, "r²SCAN+rVV10": 0.83, "optB88-vdW": 0.76, "RPBE": 0.72, "range": "0.11 eV, 14% of their mean size (0.09 eV without RPBE)"}, "reaction_energy_eV": {"rev-vdW-DF2": 0.77, "r²SCAN+rVV10": 0.86, "optB88-vdW": 0.78, "RPBE": 0.75, "range": "0.11 eV, 14% of their mean size (0.09 eV without RPBE)", "signs": "agree"}, "rates": {"about": "By transition-state theory, at kT/h over the highest in free energy of the top and the two sides, with no tunnelling, diffusion or count of equivalent paths. Where two fragments meet, a constant is per site, and is to be multiplied by both coverages. The adsorbate's atoms vibrate harmonically on a rigid slab, with imaginary modes and those under 50 cm⁻¹ raised to that, which understates the entropy of what is loosely bound.", "°C": [200, 300, 400], "forward": {"rev-vdW-DF2_zero_point_change_to_the_top_eV": -0.04, "rev-vdW-DF2_prefactor_over_the_top_at_300_°C_per_s": "4.8e+12", "log10_rate_constant_per_s": {"rev-vdW-DF2": [4.6, 6.1, 7.1], "r²SCAN+rVV10": [3.6, 5.2, 6.4], "optB88-vdW": [4.4, 5.9, 7.0], "RPBE": [4.8, 6.2, 7.2], "range": [1.2, 1.0, 0.8], "range_without_RPBE": [1.0, 0.9, 0.7]}}, "backward": "In every method its free energy only falls, so it's at the theory's ceiling of kT/h, about 1e13 per s."}, "in_rev-vdW-DF2": {"apart": {"AlH(N(CH3)2)*": "Al to 4 Al and 1 Ta; N to 1 Al", "Al(N(CH3)2)*": "Al to 4 Al and 1 Ta; N to 1 Al", "H*": "H to 2 Al"}, "along_the_path": {"before": {"eV_against_the_top_on_the_structures_mesh": -0.8, "parting_Al1–H11_Å": 1.61, "bonded": "Al to 4 Al and 1 Ta; N to 1 Al"}, "top": {"eV_against_the_top_on_the_structures_mesh": 0.0, "parting_Al1–H11_Å": 3.3, "bonded": "Al to 4 Al and 1 Ta; N to 1 Al; H to 1 Al"}, "after": {"eV_against_the_top_on_the_structures_mesh": -0.05, "parting_Al1–H11_Å": 3.63, "bonded": "Al to 4 Al and 1 Ta; N to 1 Al; H to 2 Al"}}, "at_the_top": {"bonds_to_the_slab_Å": {"Al1–Al(s)": [2.51, 2.72, 2.88, 3.03], "Al1–Ta(s)": [2.62], "N6–Al(s)": [2.11], "H11–Al(s)": [1.68]}, "own_bonds_Å": {"Al1–N6": 1.95, "C2–N6": 1.48, "N6–C7": 1.48}, "bader_charge_e": -1.0, "bader_charges_e": {"Al1": 0.66, "C2": 0.28, "N6": -1.5, "C7": 0.3}, "work_function_eV": {"clean": 4.01, "with_it": 3.66}, "d_band_centre_of_the_bonded_atoms_when_clean_eV": 0.47, "largest_move_of_a_slab_atom_Å": 0.47, "wavenumbers_cm-1": "351i 80 106 112 178 201 232 247 257 274 342 410 506 518 884 1018 1072 1092 1132 1203 1383 1408 1414 1433 1437 1445 1453 2892 2893 2952 2953 2961 2984", "structure_Å": "Al1 0.00 0.00 1.17; C2 1.90 -1.46 2.82; H3 1.74 -0.97 3.79; H4 2.60 -0.84 2.23; H5 2.36 -2.45 3.00; N6 0.62 -1.61 2.09; C7 -0.33 -2.34 2.95; H8 0.03 -3.36 3.15; H9 -0.47 -1.83 3.92; H10 -1.32 -2.41 2.47; H11 -2.91 1.51 1.48; Ta(s) -0.68 -0.29 -1.34; Al(s) 2.04 -0.20 -1.06; Al(s) 0.75 -2.41 0.15; Al(s) -1.94 1.87 0.15; Al(s) 0.84 2.21 0.34"}}, "notes": ["In r²SCAN+rVV10 the top lies below the reactants or the products, so the barrier is only the rise to the higher of those."], "run_times": ["a search for a fragment's poses with the learned potential PET-MAD (95 atoms): 524 s on 16 vCPUs (AMD EPYC).", "a search for a step's saddles with the learned potential PET-MAD (95 atoms): 696 s on 16 vCPUs (Intel Xeon).", "rev-vdW-DF2 search for a saddle and its ends in our DFT code, with the learned potential PET-MAD choosing the steps (95 atoms): 880 s on 16 vCPUs (AMD EPYC).", "rev-vdW-DF2 relaxation of a slab in our DFT code (84 atoms): 35 s on 16 vCPUs (AMD EPYC).", "rev-vdW-DF2 single point on a slab in our DFT code, with a search for lower electronic states, 3 runs (84 to 95 atoms): 18 to 276 s each on 16 vCPUs (AMD EPYC).", "r²SCAN+rVV10 single point on a slab in our DFT code, with a search for lower electronic states, 2 runs (84 to 95 atoms): 126 to 171 s each on 16 vCPUs (AMD EPYC).", "optB88-vdW single point on a slab in our DFT code, with a search for lower electronic states, 2 runs (84 to 95 atoms): 29 to 58 s each on 16 vCPUs (AMD EPYC).", "RPBE single point on a slab in our DFT code, with a search for lower electronic states, 2 runs (84 to 95 atoms): 28 to 83 s each on 16 vCPUs (AMD EPYC, Intel Xeon).", "searches for saddles and their ends with a learned potential, and not DFT (95 atoms): 24 s on one shared H100.", "rev-vdW-DF2 force constants of an adsorbate by finite differences in our DFT code, 2 runs (95 atoms): 596 to 597 s each on 16 vCPUs (AMD EPYC, Intel Xeon)."]}